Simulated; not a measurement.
{"formula": "CaGeO3", "space_group": "Pnma", "property": "point defect", "of": {"defect": "Sb on Ge's site"}, "method": {"name": "r²SCAN supercell at one k-point, searched from several starting structures in PBEsol, relaxed in VASP, given its energies by single points in our DFT code, corrected for its size, and set against HSE06's band edges", "program": "VASP 6.6.1 for the supercells' structures, with our DFT code for their energies, our DFT code for the band edges and the permittivity, and pydefect 0.10.1 for the correction", "known_error": "Twenty donors' levels were 0.15 eV from measured ones on average, but the seven deeper than 0.1 eV were 0.4 off and the worst 1.4; formation energies were 0.5 eV off for Schottky and Frenkel pairs, nearly all in halides, and a like calculation of neutral oxygen vacancies was 0.8 eV off. All those tests but the oxygen vacancies' had VASP's energies for the supercells, and not our DFT code's. The cells weren't relaxed again in our DFT code, which would usually change the energies only slightly."}, "notes": ["Charges from +1 to −1 were calculated, in a supercell of 80 atoms whose images lie 10.5 Å apart. There, at one mean-value k-point, away from Γ, VASP relaxed nine defect structures with PBEsol, and then, with r²SCAN, the best at each charge that the defect held. A relaxation stops, often at its first step in the second functional, once it is predicted to gain under 4 meV more in the first or 8 meV in the second, and that gain is counted. One that runs out of steps may have up to 50 meV left. The size correction (after Kumagai and Oba) uses a static permittivity of 17.1 to 19.0 by axis.", "The remaining notes are on the crystal's structure and ground state.", "A real form can lie above another if it is made at high pressure or temperature. DFT can also misrank two forms, as r²SCAN puts rutile above anatase, and hcp Co above bcc.", "The gap in r²SCAN is typically 20 to 30% too narrow, by our tests."], "caution": "Some of these results are doubtful; see the notes after them.", "values": {"host_band_gap_eV": 3.88, "stable_charges": [1, 0], "further_charges_may_be_stable": true, "transition_levels": [{"charges": "+1/0", "above_valence_band_eV": 3.86, "below_conduction_band_eV": 0.02, "kind": "shallow donor"}], "formation_energy_with_fermi_level_at_valence_band_top_eV": {"+1": -2.5, "0": 1.36}, "formation_energy_with_fermi_level_in_mid_gap_eV": -0.56, "growth_for_these_energies": {"favours_the_defect": "most", "chemical_potentials_from_elements_at_0_K_eV": {"Sb": 0.0, "Ge": -0.85}, "in_equilibrium_with": ["the phases into which the crystal would decompose, in its place", "elemental Sb", "solid CaGe₂O₅ from the Materials Project", "solid Ca₂GeO₄ from the Materials Project", "solid Ca₂Sb₂O₇ from the Materials Project"]}}, "structure": {"cell": {"a": 5.285, "b": 7.449, "c": 5.261}, "sites": [["Ca", "4c", 0.035, 0.25, 0.493], ["Ge", "4a", 0, 0, 0], ["O", "4c", 0.4882, 0.25, 0.5676], ["O", "8d", 0.2145, 0.5351, 0.7136]], "relaxed_in": "r²SCAN", "starting_structure": "a calculated one from the Materials Project"}, "ground_state": {"method": "r²SCAN", "program": "our DFT code", "energy_above_hull_meV_per_atom": 65, "magnetic_order": "none"}, "notes_on_the_results": {"notes": ["Aligned by the mean electrostatic potential, HSE06's valence-band top lies 0.83 eV below r²SCAN's, and its conduction-band bottom 0.21 eV above r²SCAN's, whose gap is 2.85 eV with the supercell's settings. Unless it is said below, a deep level stays put while those edges move, so its depth changes by that edge's shift.", "The formation energies and levels are from single points in our DFT code with r²SCAN, at the same k-point, on the structures that VASP relaxed: the perfect cell's and the defect's at a charge of +1. The elements' energies are our DFT code's too, as the chemical potentials are. The structures, the spins, the orbitals that decide which states count and the band masses are VASP's. So are r²SCAN's own gap and band edges above. Any other structure's energy is VASP's, plus the two codes' difference at the nearest of those charges.", "The level (+1/0) is shallow: no deeper state of its electron was found by a search that began in PBEsol, and a hydrogen-like model with a calculated band mass of 0.51 free-electron masses binds it by roughly 0.021 eV.", "At a charge of +1, it has 6 O at 1.95 Å, where Ge had 6 O at 1.90 Å.", "These energies put the crystal 56 meV per atom above its competing phases of other formulas, so it is taken as level with them, which narrows the chemical potentials' range or fixes them.", "At a charge of −1 the extra electrons spread widely from each of the search's usual starting structures that settled in PBEsol, whose conduction band lies too low. So three distorted starting structures were relaxed again at a k-point where that band lies 0.58 eV higher. The lowest structure that kept those electrons localised was relaxed in r²SCAN at the usual k-point, but gave no such state there. A DX centre isn't ruled out.", "O₂ is taken as no richer than at 1000 K and 1 bar, and all else is at 0 K. With the Fermi level less than 2.50 eV above the valence-band top its energy is below zero, so it would form until it had pushed the Fermi level back. No growth is in equilibrium with so unstable a crystal. Its own atoms' chemical potentials are on average 0.06 eV higher than those that are used, and one element's may be many times that, which would shift the formation energies, but not the levels.", "Only the nearest neighbours are listed, so longer bonds may be left out. HSE06 often makes so wide a gap too narrow, by a few tenths of an eV or, in the widest, by over 2 eV, so levels may lie further from one edge or both than is given, and one just inside the true gap may be missed. The edges' error also passes into the formation energies of charged states, and of those with a shallow or localised carrier.", "The remaining notes are on the crystal's structure and ground state.", "The crystal lies 65 meV per atom above another structure of this formula, one from the Materials Project in space group I4_1/a."]}, "run_times": {"this_property": ["Our DFT code, r²SCAN single point, 3 runs: from 9 s (20 atoms, 54 k-points) to 32 s (80 atoms, 1 k-point, charged cell) on 4 vCPUs, summing to 67 s.", "Our DFT code, HSE06 single point (20 atoms, 54 k-points): 46 s on 16 vCPUs (AMD EPYC).", "Our DFT code, r²SCAN single point with band energies (20 atoms, 96 k-points, bands at 4 k-points): 15 s on 4 vCPUs (AMD EPYC).", "Our DFT code, r²SCAN DFPT Γ-point phonons, permittivity and Born charges with their ground state (20 atoms, 72 k-points, further k-points of its own for the field's response): 61 s on 16 vCPUs (AMD EPYC).", "pydefect, finite-size charge corrections, 14 runs: 2 s each on 4 vCPUs, summing to 28 s.", "Its runs, timed or not, include those on the perfect crystal, and any on an element, but not those behind its hull of competing phases."]}}